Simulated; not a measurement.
{"material": "amorphous Mg₀.₆Al₀.₄O₁.₂ on 3C-SiC", "family": "amorphous insulators on silicon, germanium and other cubic channels", "design": {"channel": "3C-SiC", "host": "Mg", "guest": "Al", "share": 0.4, "nitrogen": 0}, "what": "band alignment of amorphous Mg₀.₆Al₀.₄O₁.₂ and 3C-SiC(001), as the mean of 10 stacks", "method": "A stack is periodic, with two abrupt interfaces on 3C-SiC(001), and has no native oxide, interlayer, hydrogen or fixed charge. Both of the channel's faces end in Si. The insulator has just enough extra anions to take the electrons of the faces' cut bonds. The insulator was melted and quenched between the faces by the learned potential PET-MAD, with every mass set to 25 u, under restraints that keep the channel whole, its back bonds free of anions, the anions apart and the film unpolarised. Then r²SCAN relaxed it for up to about eight steps at one k-point, with the channel's inner planes held, and lined up the two sides by the potentials at their atoms. The insulator's edges are medians over 6 cells of the glass alone, which PET-MAD quenched and r²SCAN relaxed. They are from PBE0 with 1/ε∞ of exact exchange, in one snapshot of PET-MAD's zero-point and 300 K vibrations. The channel's edges are HSE06's at r²SCAN's lattice, with the valence edge raised as spin–orbit coupling raises r²SCAN's. The code is our DFT code, but for the channel's lattice and spin–orbit shift and the glass's ε∞, which are VASP's. The optical permittivity is from r²SCAN in VASP.", "check_against_measurements": {"summary": "This method failed its check, against internal photoemission from one group on 12 channels and photoemission from seven groups on silicon. Between channels, a change in the insulator's conduction edge over the channel's valence edge was 0.68 eV off (root mean square), where 0.5 was allowed and predicting no change gives 0.70. A change of insulator was 0.69 eV off for electrons, against 0.64, and 0.87 for holes, against 0.92. Without silica, both were about twice as far off as predicting no change. Against internal photoemission, the conduction edges of insulators other than silica lay 0.5 eV too low on silicon, on average, and 0.5 eV too high on germanium. Barriers for holes were 0.7 eV too high on average, and Al₂O₃'s and HfO₂'s on silicon 0.9 to 2.3 eV too high. Nine of the alloy channels weren't compared, SiGe among them. The channel's gap, which the barrier for electrons subtracts, is unchecked, as are the density, the permittivity and the bonds.", "properties": {}}, "caveats": ["The potential feels no long-range field, and it sets where the ions near the interface end up, and so the interface's dipole. Melting eight pairs again in r²SCAN moved their mean barriers by up to 0.7 eV, and the standard errors leave that out.", "A stack has a gap if r²SCAN gives it over 0.3 eV at its one k-point. The others are averaged in, and the mean is unsound if they are the majority.", "By our own rule, a cell is partly crystallised if its cations' strongest Bragg peak is over half a perfect crystal's. Glassy ones have 0.15 to 0.4 of it, and some lie between.", "The hybrid's gaps of these glasses can miss those of real films by about 2 eV either way. Silica's is 9.9 eV against a measured 8.9 (Afanas'ev and Stesmans, 2000)."], "percent_of_stacks_with_a_gap": 100.0, "channel_gap_ev": 2.221, "values": {"electron_barrier_ev": 2.461, "hole_barrier_ev": 1.717, "insulator_gap_ev": 6.399, "density_g_cm3": 2.823, "optical_permittivity": 2.707}, "standard_errors_of_sampling": {"electron_barrier_ev": 0.113, "hole_barrier_ev": 0.141, "insulator_gap_ev": 0.098, "density_g_cm3": 0.026, "optical_permittivity": 0.017}, "standard_deviation_between_stacks_ev": 0.337, "with_the_glass_edges_from": {"r2scan": {"electron_barrier_ev": 1.715, "hole_barrier_ev": -0.2}, "hse06": {"electron_barrier_ev": 1.907, "hole_barrier_ev": 0.639}, "dielectric_dependent_pbe0_at_rest": {"electron_barrier_ev": 2.568, "hole_barrier_ev": 1.886}}, "partly_crystallised_but_counted_with_the_rest": {"stacks": "0 of 10", "cells_of_the_glass": "0 of 6"}, "definitions": "The barrier for holes is the channel's valence edge less the insulator's, and that for electrons is the insulator's conduction edge less the channel's. By our own rule, the glass's valence edge passes over one filled level for every 20 anions, which in oxides usually puts it 0.2 to 0.7 eV under the highest, and with nitrogen can put it further. Its conduction edge passes over up to as many empty levels that are spread over fewer than ten atoms.", "run_times": ["r²SCAN and HSE06 on the channel's crystal in our DFT code (8 atoms): 9 s on 16 vCPUs (AMD EPYC).", "melt, quench and vibrations of the glass with PET-MAD, 6 runs (132 atoms): 1,480 to 3,333 s each on 4 vCPUs (AMD EPYC, Intel Xeon).", "r²SCAN relaxation of the glass in our DFT code, 6 runs (132 atoms): 103 to 296 s each on 16 vCPUs (AMD EPYC).", "levels of the glass in our DFT code, once with HSE06 and twice with dielectric-dependent PBE0, 6 runs (132 atoms): 271 to 443 s each on 16 vCPUs (AMD EPYC).", "melt and quench of the insulator on the channel with PET-MAD, 10 runs (249 atoms): 792 to 1,650 s each on 16 vCPUs (AMD EPYC, Intel Xeon).", "r²SCAN relaxation of the stack in our DFT code, 10 runs (249 atoms): 67 to 174 s each on 16 vCPUs (AMD EPYC, Intel Xeon)."]}